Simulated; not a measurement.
{"formula": "LiSn3I8", "space_group": "R-3m", "property": "optical response and colour of a metal", "method": {"name": "r²SCAN+rVV10", "program": "dft", "known_error": "In our tests on 21 metals, its reflectance near 633 nm missed the measured one by 4 percentage points in the median, but by 19 to 28 in copper, TiN and AuAl₂, and in an earlier test by 38 in VN."}, "notes": ["The spectrum is that of independent particles, without local fields or spin–orbit coupling. The free electrons' damping isn't calculated, but taken as 0.1 eV. The transitions between bands are smeared by 0.1 eV, and their lifetimes, which would smooth peaks and dips, are left out.", "A reflectance is a flat surface's at normal incidence, and the colour is that of its mirror reflection in daylight. They and ε are means over polarisations. The film is free-standing and has that mean ε, and the sunlight is AM1.5G. The sphere is far smaller than the wavelength, and a value for a range is a mean over photon energy.", "Local fields would change ε most for light polarised perpendicular to its layers.", "The lowest plasmon is taken as the first energy at which ε₁ rises through zero with an ε₂ under 2, or under 5 if that zero is sharp. The strongest peak of energy loss can lie far higher."], "caution": "The crystal's structure or ground state is in some doubt; see the notes after the results.", "structure": {"cell": {"a": 8.653, "c": 20.914}, "sites": [["Li", "3a", 0, 0, 0], ["Sn", "9e", 0.5, 0, 0], ["I", "6c", 0, 0, 0.2415], ["I", "18h", 0.1614, 0.8386, 0.0855]], "relaxed_in": "r²SCAN+rVV10", "starting_structure": "a calculated one from the Alexandria database"}, "values": {"unscreened_plasma_energy_of_free_electrons_eV": 1.24, "least_unscreened_plasma_energy_over_polarisations_eV": 1.18, "polarisation_of_plasmon_and_onset": "along c", "lowest_plasmon_eV": 0.65, "interband_onset_eV": null, "width_of_clear_window_above_plasmon_eV": 0.51, "reflectance_percent": {"450 nm": 25, "550 nm": 23, "633 nm": 20, "650 nm": 20}, "permittivity_at_633_nm": {"ε1": 6.7, "ε2": 1.1}, "interband_ε2": {"0.5 eV": 1.2, "0.75 eV": 0.03, "1 eV": 0.16, "1.25 eV": 0.99, "1.5 eV": 1.4, "2 eV": 0.95, "3 eV": 2.8, "5 eV": 9.6}, "colour_CIELAB": {"L*": 55, "a*": -3, "b*": -5, "C*": 6}, "sunlight_absorbed_by_an_opaque_piece_percent": 78, "daylight_through_a_10_nm_film_percent": 78, "width_of_hyperbolic_range_eV": 0.0, "absorption_of_a_small_sphere_in_water_um2_per_um3": {"400 to 700 nm": 3.1, "700 to 1350 nm": 1.7}, "mean_interband_ε2_from_800_to_2500_nm": 0.62}, "ground_state": {"method": "r²SCAN+rVV10", "program": "dft", "energy_above_hull_meV_per_atom": 21, "magnetic_order": "none"}, "notes_on_the_results": {"notes": ["The free electrons' plasma energy is 1.24 eV (1.2 across c and 1.3 along c). The plasmon is given for light polarised along c, where the crystal conducts best. With the transitions between bands, the lowest plasmon lies at 0.65 eV, where that polarisation's ε₁ rises through zero and ε₂, with the free electrons' part, is 0.80. By axis, the lowest plasmons are: 0.64 eV across c and 0.65 eV along c.", "Up to 8 eV, the mean ε₂ of the transitions between bands has local peaks of 1.4 at 1.6 eV and 13 at 4.6 eV. For light polarised along c, the ε₂ of the transitions between bands is already over 1 at 0.3 eV, the lowest energy that is looked at, so no onset is given. But it falls under 1 higher up. Counting only energies below 5 eV, it stays there longest from 0.53 eV, and that stretch ends at 1.16 eV. It stays under 1 from the plasmon up to 1.16 eV, which is a clear window of 0.51 eV.", "Between 0.5 and 5 eV, a small sphere of it in water absorbs with its most prominent peak at 0.55 eV, where its cross-section for each volume is 37 μm² per μm³ and ε is −3.0 + 1.3i for the polarisation that absorbs most. By 5 eV that cross-section has risen further, to 52. The sphere's plasmon needs ε₁ near −3.5 and a small ε₂.", "From 7.89 eV to 8 eV, the highest that is looked at, ε₁ is negative for one polarisation and positive for another. But to count as hyperbolic it has to be larger in size than ε₂ in both, and no such range is 0.05 eV wide. Within that stretch it comes nearest at 7.99 eV, where ε is −0.59 + 5.2i across c and 0.22 + 4.4i along c.", "The remaining notes are on the crystal's structure and ground state.", "The crystal's relaxation began in space group C2/m with 12 atoms in the primitive cell, and ended within 0.03 Å of the higher symmetry of space group R-3m.", "The ground state's Fermi level lies about 0.2 eV below a gap of about 2.2 eV, with 1 hole between them for every 12 atoms.", "In our runs, under 1% of the halogen-rich crystals that began from a measured structure were metals without moments. So the real crystal may distort, split its valences or take moments, and have a gap, though HSE06 seldom opened one in such a metal's own structure."]}, "run_times": {"this_property": ["r²SCAN+rVV10 single point with independent-particle optics (12 atoms, 5×5×5 k-mesh, 210 bands, k·p interpolation between the k-points): 1.8 min on 16 vCPUs (Intel Xeon)."]}}